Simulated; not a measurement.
{"formula": "Rb3Cd2FeCl9", "space_group": "C2/m", "property": "band gap", "method": {"name": "HSE06, without phonons or spin–orbit coupling", "program": "dft", "known_error": "In our tests on 44 magnetic insulators of 3d metals, HSE06 missed the measured gap, mostly an edge of absorption, by 0.7 eV on average, and was usually too wide."}, "notes": ["Whether the gap is direct is judged in the zone of the magnetic cell, which is twice as large as the crystal's primitive cell and folds its bands.", "Excitations within a partly filled d shell can absorb light far below this gap.", "The remaining notes are on the crystal's structure and ground state.", "r²SCAN+U+rVV10 can choose the wrong magnetic order, or give one to a crystal that really has none.", "With a U, an order of the d orbitals can distort a crystal far more than it really does."], "values": {"band_gap_eV": 2.75, "gap_type": "indirect", "least_direct_gap_eV": 2.8, "sizes_of_the_largest_moments_within_atomic_spheres_μB": {"Fe": 3.6}}, "structure": {"cell": {"a": 12.493, "b": 7.219, "c": 8.825, "beta": 90.19}, "sites": [["Rb", "2a", 0, 0, 0], ["Rb", "4i", 0.3318, 0, 0.6686], ["Cd", "4i", 0.334, 0, 0.1742], ["Fe", "2c", 0, 0, 0.5], ["Cl", "2b", 0, 0.5, 0], ["Cl", "4e", 0.25, 0.25, 0], ["Cl", "4i", 0.1693, 0, 0.3484], ["Cl", "8j", 0.0747, 0.2421, 0.6649]], "relaxed_in": "r²SCAN+U+rVV10 (U = 2.5 eV on Fe)", "starting_structure": "a calculated one from the Alexandria database"}, "ground_state": {"method": "r²SCAN+U+rVV10", "program": "dft", "energy_above_hull_meV_per_atom": 21, "band_gap_eV": 2.31, "magnetic_order": "antiferromagnetic"}, "notes_on_the_results": {"notes": ["The remaining notes are on the crystal's structure and ground state.", "The crystal's relaxation began in space group P-3m1 with 15 atoms in the primitive cell, and didn't keep that symmetry."]}, "run_times": {"this_property": ["HSE06 single point with band energies, 2 runs (30 atoms, 12 k-points, bands at 6 k-points, spin-polarised): 2.0 to 3.3 min each on 32 vCPUs (Intel Xeon).", "PBEsol+U single point, 2 runs (30 atoms, 4 k-points, spin-polarised): 32 to 52 s each on 4 vCPUs (Intel Xeon).", "PBEsol+U search for the lowest filling of the orbitals (30 atoms, 4 k-points, spin-polarised, light settings): 3.4 min on 4 vCPUs (Intel Xeon).", "Together these used 3.2 vCPU-hours."]}}